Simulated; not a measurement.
{"material": "amorphous Zn₀.₆Al₀.₄O₁.₂ on GaN", "family": "amorphous insulators on GaN and silicon carbide", "design": {"channel": "GaN", "host": "Zn", "guest": "Al", "share": 0.4, "nitrogen": 0}, "what": "band alignment of amorphous Zn₀.₆Al₀.₄O₁.₂ on GaN(0001)", "method": "The line-up is the mean of 10 stacks in r²SCAN, and the insulator's edges are the median of 6 vibrating cells in dielectric-dependent PBE0. All were quenched with the learned potential PET-MAD. The channel's edges are HSE06's, with spin–orbit coupling. The code is our DFT code, but for the channel's lattice and spin–orbit shift and the permittivity, which are VASP's. The interfaces are abrupt, with no interlayer. A stack has a gap if r²SCAN gives it over 0.3 eV at its one k-point. The others are averaged in, and the barriers are unsound if they are the majority. The optical permittivity is from r²SCAN in VASP.", "check_against_measurements": {"summary": "Barriers for holes were compared with 18 photoemission values from three groups, mostly of simple oxides on GaN. A change of insulator within one group's values was 0.63 eV off, against 1.03 eV for predicting no change, but among the metal oxides alone it was hardly better than predicting no change. Barriers for electrons failed the same check (1.6 eV off, no better than no change), and oxynitrides, the interface's own dipole and the other properties are unchecked.", "properties": {"barrier for holes": {"bar": "missed, with an error in a change of 0.63 eV, where 0.5 was allowed and predicting no change gives 1.03", "least_change_taken_as_resolved": "0.65 eV"}}, "failed": {"barrier for electrons": "an error in a change of 1.63 eV, against a bar of 0.50 and 1.60 for predicting no change"}}, "known_limit": "Against 12 measured cases on GaN and SiC, ten of this method's conduction edges were within about 0.8 eV, as often high as low. MgO's was about 3 eV too low, and that of an oxide of Al and Ti 1.5 eV too high. So a change in the barrier for electrons between insulators was no better than predicting none.", "caveats": ["By our own rule, a cell is partly crystallised if its cations' strongest Bragg peak is over half a perfect crystal's. Glassy ones have 0.15 to 0.4 of it, and some lie between.", "The hybrid's gaps of these glasses can miss those of real films by about 2 eV either way. Silica's is 9.9 eV against a measured 8.9 (Afanas'ev and Stesmans, 2000), and MgO's barriers on GaN are 2.3 eV for holes and 0.1 for electrons, against a measured 1.2 and 2.8 (Supardan and colleagues, 2019)."], "against_photoemission": "This very pair wasn't compared. In the check's ZnO on GaN, the barrier for holes is 0.71 eV below one group's measured value. This design may miss by another amount.", "percent_of_stacks_with_a_gap": 100.0, "channel_gap_ev": 3.154, "values": {"electron_barrier_ev": 0.53, "hole_barrier_ev": 1.052, "insulator_gap_ev": 4.736, "density_g_cm3": 4.02, "optical_permittivity": 3.1}, "standard_errors_of_sampling": {"electron_barrier_ev": 0.105, "hole_barrier_ev": 0.124, "insulator_gap_ev": 0.092, "density_g_cm3": 0.084, "optical_permittivity": 0.058}, "partly_crystallised_but_counted_with_the_rest": {"stacks": "0 of 10", "cells_of_the_glass": "0 of 6"}, "definitions": "The barrier for holes is the channel's valence edge less the insulator's, and that for electrons is the insulator's conduction edge less the channel's. By our own rule, the glass's valence edge passes over one filled level for every 20 anions, which in oxides usually puts it 0.2 to 0.7 eV under the highest, and with nitrogen can put it further. Its conduction edge passes over up to as many empty levels that are spread over fewer than ten atoms.", "run_times": ["r²SCAN and HSE06 on the channel's crystal in our DFT code (4 atoms): 11 s on 16 vCPUs (Intel Xeon).", "melt, quench and vibrations of the glass with PET-MAD, 6 runs (132 atoms): 1,769 to 4,527 s each on 4 vCPUs (AMD EPYC, Intel Xeon).", "r²SCAN relaxation of the glass in our DFT code, 6 runs (132 atoms): 262 to 813 s each on 16 vCPUs (Intel Xeon).", "levels of the glass in our DFT code, once with HSE06 and twice with dielectric-dependent PBE0, 6 runs (132 atoms): 365 to 1,210 s each on 16 vCPUs (AMD EPYC, Intel Xeon).", "melt and quench of the insulator on the channel with PET-MAD, 10 runs (320 atoms): 1,174 to 2,878 s each on 16 vCPUs (AMD EPYC, Intel Xeon).", "r²SCAN relaxation of the stack in our DFT code, 10 runs (410 atoms): 334 to 1,357 s each on 16 vCPUs (Intel Xeon)."]}